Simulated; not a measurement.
{"formula": "TaNbMoFe", "space_group": "F-43m", "property": "orbital make-up of the electronic states", "method": {"name": "r²SCAN, with Löwdin's projections of the states", "program": "our DFT code", "known_error": "In our tests on 61 crystals, our DFT code and VASP agreed within 0.05 eV on a centre and 1 point on a share nine times in ten, but another choice of orbitals often changes a share by 10 to 60% of itself, and typically moves a centre by 0.1 eV, or by 0.3 for an early metal's d and 0.7 for a metal's p."}, "notes": ["Our DFT code projects the states on free atoms' orbitals, made orthogonal by Löwdin's method, and our own script averages over energy, so counts and shares are approximate.", "A shell's centre is the mean energy of the middle 80% of its filled states, over all its element's atoms, and its marks are the means around their 10% and 90% points. Its count includes its share of the bonds, so a formally empty shell has one too.", "Energies are from the Fermi level, and states are counted down to −12 eV, or −17 for Ta 5d, Nb 4d and Mo 4d. A shell may have gaps between its marks, so its centre is a mean and needn't be a level. Weight in a distant band can pull a mark far out, and the centre too.", "Densities of states are of both spins, and are converged to about 5%, except beside narrow peaks and in dips. Those at the Fermi level are averaged over about 0.1 eV, so beside a steep edge they take in its tail.", "The rest of the states lies in shells that aren't named, such as most elements' outer s, or in no orbital, as between the atoms. Most metals' empty p shells aren't projected on, so their neighbours' counts and shares take in part of that weight.", "These states are calculated without spin–orbit coupling, which would split Ta 5d.", "The remaining notes are on the crystal's structure and ground state.", "r²SCAN puts the magnetic metals Cr, Fe and Co too low in energy beside many of their compounds, so one that has been made can seem unstable, most of all where that element is among its competing phases.", "r²SCAN can give a metal moments that are too large, or that the real one lacks, and can choose the wrong order."], "values": {"filled_shells": {"Ta 5d": {"electrons_per_atom": 3.9, "centre_eV": -2.48, "lower_mark_eV": -4.2, "upper_mark_eV": -0.9}, "Nb 4d": {"electrons_per_atom": 4.2, "centre_eV": -2.53, "lower_mark_eV": -4.5, "upper_mark_eV": -0.9}, "Mo 4d": {"electrons_per_atom": 5.4, "centre_eV": -2.32, "lower_mark_eV": -4.3, "upper_mark_eV": -0.7}, "Fe 3d": {"electrons_per_atom": 6.8, "centre_eV": -2.01, "lower_mark_eV": -3.6, "upper_mark_eV": -0.6}}, "states_at_the_fermi_level_per_eV_per_atom": 0.48, "mean_states_per_eV_per_atom_in_ranges_from_the_fermi_level": {"−1.5 to 0 eV": 1.13, "−0.3 to 0 eV": 0.6, "0 to 0.3 eV": 0.57, "0 to 1.5 eV": 0.7}, "shares_at_the_fermi_level_percent": {"Fe 3d": 28, "Mo 4d": 21, "Nb 4d": 18, "Ta 5d": 17, "the rest": 16}, "states_at_the_fermi_level_per_eV_per_atom_of_its_element": {"Ta 5d": 0.32, "Nb 4d": 0.35, "Mo 4d": 0.4, "Fe 3d": 0.54}}, "structure": {"cell": {"a": 6.289}, "sites": [["Ta", "4a", 0, 0, 0], ["Nb", "4b", 0.5, 0.5, 0.5], ["Mo", "4c", 0.25, 0.25, 0.25], ["Fe", "4d", 0.75, 0.75, 0.75]], "relaxed_in": "r²SCAN", "starting_structure": "a calculated one from the Alexandria database"}, "ground_state": {"method": "r²SCAN", "program": "our DFT code", "energy_above_hull_meV_per_atom": 79, "magnetic_order": "antiferromagnetic"}, "notes_on_the_results": {"notes": ["Within 1.5 eV of the Fermi level the density of states, per eV and atom and averaged over about 0.1 eV, is highest (1.80) at −1.10 eV. It stays above half of that from −2.83 to −0.73 eV, which reaches beyond those 1.5 eV. Within 1.5 eV of the Fermi level it is lowest (0.46) at +0.80 eV."]}, "run_times": {"this_property": ["Our DFT code, r²SCAN single point with density of states (8 atoms, 384 k-points, 2,475-point k-mesh for the density of states, spin-polarised): 44 s on 16 vCPUs (Intel Xeon)."]}}